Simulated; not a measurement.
{"formula": "CaMnTeO6", "space_group": "P312", "property": "refractive index and optical absorption", "method": {"name": "r²SCAN+U by independent particles, moved to HSE06's gap, without excitons, local fields, phonons or spin–orbit coupling", "program": "dft", "known_error": "We have no test on magnets, and in our tests on 54 other crystals with direct gaps over 1.2 eV, it missed the refractive index measured below the gap by 3% on average."}, "notes": ["In a magnet one shift for all transitions is crude, and those within an ion's own shell, which colour many such crystals, are missing. If p, d or f levels of Te form a band edge, spin–orbit coupling mixes them, which can brighten a weak or forbidden transition, though not one that parity forbids.", "The onsets share the error of HSE06's gap. In our tests on 44 magnetic insulators of 3d metals, HSE06 missed the measured gap, mostly an edge of absorption, by 0.7 eV on average, and was usually too wide.", "The remaining notes are on the crystal's structure and ground state.", "In our tests on oxides, the gap in r²SCAN with a U missed measured ones by 0.5 eV on average, and was about as often too wide as too narrow.", "r²SCAN+U can choose the wrong magnetic order, or give one to a crystal that really has none."], "caution": "Some of these results are doubtful; see the notes after them.", "structure": {"cell": {"a": 5.051, "c": 5.057}, "sites": [["Ca", "1a", 0, 0, 0], ["Mn", "1d", "1/3", "2/3", 0.5], ["Te", "1f", "2/3", "1/3", 0.5], ["O", "6l", 0.0031, 0.3732, 0.7099]], "relaxed_in": "r²SCAN+U (U = 1.7 eV on Mn)", "starting_structure": "a calculated one, made by putting other elements into a structure from the Materials Project or the Crystallography Open Database and relaxing it with the learned potential PET-OMat"}, "values": {"refractive_index_at_long_wavelengths": 2.01, "electronic_permittivity": 4.03, "refractive_index_at_589_nm": 2.07, "refractive_index_at_589_nm_by_polarisation": {"across c": 2.12, "along c": 1.95}, "birefringence_at_long_wavelengths": 0.151, "birefringence_at_589_nm": 0.175, "abbe_number": 23, "onset_of_direct_absorption_at_1_per_μm_eV": 4.37, "onset_above_band_gap_eV": 0.14, "onset_of_direct_absorption_at_10_per_μm_eV": 4.49, "direct_absorption_at_589_nm_per_μm": 0, "efficiency_of_an_ideal_solar_cell_0.5_μm_thick_by_direct_absorption_percent": 0.0}, "ground_state": {"method": "r²SCAN+U", "program": "dft", "energy_above_hull_meV_per_atom": 0, "magnetic_order": "antiferromagnetic"}, "notes_on_the_results": {"notes": ["Every transition is moved up by 1.28 eV, which makes the least direct gap 4.36 eV, as in HSE06. The band gap in HSE06 is 4.23 eV, and without phonons nothing is absorbed between the two.", "The transition across r²SCAN+U's least direct gap is forbidden or nearly so: its Kane energy 2|p|²/m is under 0.01 eV. The first transition at that point whose mean Kane energy is 1 eV or more lies 2.31 eV higher.", "The polarisations' onsets lie close together: their spread, from where one reaches 1 per μm to where all do, is 0.04 eV.", "Up to 11 eV, the mean ε₂, smoothed, has peaks of 3.9 at 5.5 eV, 5.0 at 6.9 eV and 3.3 at 10.6 eV.", "The order of its spins splits polarisations that the given structure makes alike, so the spread of the onsets is unsure, and the birefringence may owe something to that order."]}, "run_times": {"this_property": ["HSE06 single point with band energies (36 atoms, 16 k-points, bands at 3 k-points, spin-polarised): 84 s on 16 vCPUs (AMD EPYC 9R45).", "r²SCAN+U single point with independent-particle optics, 2 runs (36 atoms, 128 k-points, spin-polarised): 2.7 min (1 k-point for the optics, 94 empty bands) and 2.5 h (140 empty bands) on 16 vCPUs (AMD EPYC).", "Together these used 41 vCPU-hours."]}}